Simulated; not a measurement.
{"property": "XPS core-level shifts at a defect", "host": "α-Al₂O₃", "formula": "Al2O3", "space_group": "R-3c", "defect": "an interstitial Ir", "symbol": "Ir_i(+1)", "charge": 1, "series": ["Core-level shifts of Ir in α-Al₂O₃", "Core-level shifts of the host's atoms around an interstitial guest in α-Al₂O₃"], "method": "Every value is calculated by DFT, and not measured, in the plane-wave PAW program VASP 6.6.1. The cell has 190 sites, on a lattice from r²SCAN in our DFT code, with one mean-value k-point, a cutoff of 410 eV and the PAW files Al_GW, Ir and O. The start is the lowest state of this charge in an earlier search of many sites, shapes and spins, in r²SCAN and HSE06. Its relaxation is in the meta-GGA r²SCAN, as a closed shell. That state's bonds, charges and core levels are used to choose at most three atoms, within 5.5 Å of the defect. On that structure, r²SCAN, the screened hybrid HSE06 and the GGA PBEsol give each one's binding energy as the difference of two total energies (ΔSCF), without and with a whole core hole. Its electron leaves the cell, the valence electrons relax, and the atoms and the other core electrons are held. The hole has no spin, and there is no spin–orbit coupling. Such an energy holds a constant of the PAW file, so only its shift is given, from a reference in the same supercell. Our own code aligns each cell with the perfect one by its far atoms' core levels, and takes out the potential of a charged defect's images, as Kumagai and Oba's point charges (Phys. Rev. B 89, 195205) in the crystal's calculated static permittivity. Bader charges are from critic2, with the smooth valence density summed in the whole density's basins, so they can differ from all-electron ones. The warm-ups start from neutral atoms' density, which in a charged cell draws a harmless warning from VASP's mixer (BRMIX).", "definitions": "A positive shift is to a higher binding energy. It's that between two peaks of one sample, with one Fermi level, in the limit of few defects. A defect that moves the Fermi level also moves all the peaks together, which isn't counted. A charged defect's own potential is counted, with no screening by free carriers or by a nearby defect of the other sign. The initial-state part is from the Kohn–Sham core level in the ground state, and the screening part is the rest, which is negative where the electrons screen the hole better than at the reference. The final state is the one that an SCF with a closed shell reached, and there are no satellites, widths or intensities. Few atoms lie beside a dilute defect, so a shift doesn't show that its peak could be seen. A small v is a vacancy.", "lab_check": "This method missed its lab check, whose mark was a mean miss of 25%. On 36 shifts of a host's atom with one or two known bonds changed, r²SCAN's mean miss was 0.63 eV, or 56% of the measured shifts' mean size (59% in HSE06 and 52% in PBEsol). Of the 34 that were measured at 0.3 eV or more, it gave 33 the right sign and 1 almost no shift, but it gave the smaller shift of Si–H in silicon the wrong sign. All are lines of O, C, Si, Ge or As, so no metal's line was checked, and none was measured at a lone defect in a bulk crystal. They are of the same bond at a surface, at an interface or in a film, where its strain, screening and charge differ. Our shift was too large in 13 of the 14 where our defect was charged (mostly O–H), and too small in 15 of the 22 where it was neutral. On 6 shifts between two forms of a guest, mostly in heavily doped or implanted samples, r²SCAN's mean miss was 2.55 eV (89%), with every sign right. Most of that miss is from two shifts in SiO₂ between forms of opposite charge, which it made about 2.5 times too large.", "known_error": "In our tests in r²SCAN, a cell about twice as large moved 35 shifts at 16 charged defects by a mean 0.02 eV (1.5% of their mean size) and at most 0.08, and 12 shifts at 6 neutral ones by a mean 0.04 eV (6%) and at most 0.15, at a deep defect in silicon. A cutoff of 600 eV with harder PAW files for the light elements moved 20 shifts by a mean 0.01 eV (0.7%). Like atoms' core levels in the perfect cells differ by up to 0.04 eV, and mostly by under 0.01, so a shift of under 0.1 eV means little. Searching 47 defects again, with three times the random moves, found a state that was over 0.1 eV lower at 5 of their 154 stable charges (3%), all in oxides.", "notes": ["Ir's PAW file holds its 5s and 5p shells frozen. It wasn't tested, but in our tests on gas molecules such files made W's and Pt's 4f shifts 31 and 4% larger than all-electron ΔSCF's in PySCF.", "In our tests on a few gas molecules, the frozen core of this PAW file for Al put two Al 2p shifts a mean 0.15 eV (12%) off all-electron ΔSCF's in PySCF."], "lines": [{"line": "Ir 4f", "atom": "Ir1", "which": "the defect's own Ir", "neighbours_in_r²SCAN": "6 O at 2.01 to 2.54 Å and 2 Al at 2.20 to 2.36 Å", "Bader_charge_in_r²SCAN_e": 0.09, "against": "the line of Ir_Al(0) in the same crystal", "shift_eV": {"r²SCAN": -1.3, "HSE06": -1.61, "PBEsol": -1.14}, "agreement_between_methods": "The three methods agree on the sign. They span 0.47 eV, or 35% of their mean size.", "parts_in_r²SCAN_eV": {"initial_state": -1.14, "screening": -0.16}, "alignment_and_images_included_in_r²SCAN_eV": 0.45, "reference_sites_in_r²SCAN": [{"neighbours": "6 O at 2.04 Å and 1 Al at 2.63 Å", "Bader_charge_e": 1.28}], "shift_in_r²SCAN_in_a_cell_of_380_sites_eV": -1.31}, {"line": "Al 2p", "atom": "Al6", "which": "the Al whose bonds the defect changes most, or one of several such, which is on or near a site of its own, 2.2 Å from the nearest part of the defect", "neighbours_in_r²SCAN": "4 O at 1.76 to 1.97 Å and 1 Ir at 2.20 Å", "Bader_charge_in_r²SCAN_e": 2.43, "against": "the line of Al in the perfect crystal", "shift_eV": {"r²SCAN": -0.48, "HSE06": -0.43, "PBEsol": -0.45}, "agreement_between_methods": "The three methods agree on the sign. They span 0.05 eV, or 11% of their mean size.", "parts_in_r²SCAN_eV": {"initial_state": 0.02, "screening": -0.5}, "alignment_and_images_included_in_r²SCAN_eV": 0.47, "reference_sites_in_r²SCAN": [{"neighbours": "6 O at 1.86 to 1.97 Å", "Bader_charge_e": 2.51}], "shift_in_r²SCAN_in_a_cell_of_380_sites_eV": -0.5}, {"line": "O 1s", "atom": "O2", "which": "the O whose bonds the defect changes most, or one of several such, which is on or near a site of its own, 2.0 Å from the nearest part of the defect", "neighbours_in_r²SCAN": "4 Al at 1.85 to 2.40 Å and 1 Ir at 2.01 Å", "Bader_charge_in_r²SCAN_e": -1.47, "against": "the line of O in the perfect crystal", "shift_eV": {"r²SCAN": 0.61, "HSE06": 0.66, "PBEsol": 0.66}, "agreement_between_methods": "The three methods agree on the sign. They span 0.05 eV, or 8% of their mean size.", "parts_in_r²SCAN_eV": {"initial_state": 1.1, "screening": -0.49}, "alignment_and_images_included_in_r²SCAN_eV": 0.47, "reference_sites_in_r²SCAN": [{"neighbours": "4 Al at 1.86 to 1.97 Å", "Bader_charge_e": -1.67}], "shift_in_r²SCAN_in_a_cell_of_380_sites_eV": 0.59}], "structure_in_r²SCAN": {"shape": "One Ir lies between the sites, with 6 O at 2.01 to 2.54 Å and 2 Al at 2.20 to 2.36 Å.", "largest_force_eV_per_Å": 0.04, "triplet_above_the_closed_shell_at_this_structure_and_k_point_eV": 1.92, "nearest_and_most_shifted_atoms": {"columns": "atom, x, y and z (Å from the defect's middle), Bader charge (e), and initial-state shift (eV; Al 2p, Ir 4f and O 1s) from its own site in the perfect crystal, or for one of the defect's own atoms from its reference", "rows": ["Ir1 0.000 0.000 0.000 +0.09 -1.14", "O2 -1.082 -1.394 -0.961 -1.47 +1.10", "O3 1.774 0.108 -0.940 -1.48 +1.19", "O4 -1.721 0.239 1.171 -1.53 +1.38", "O5 0.842 1.570 1.142 -1.54 +1.50", "Al6 -0.221 0.523 -2.128 +2.43 +0.02", "O7 0.931 -1.379 1.635 -1.61 -0.14", "Al8 0.016 0.140 2.358 +2.49 +0.67", "O9 -0.993 2.030 -1.162 -1.67 -0.08", "Al10 -0.048 -2.653 -0.074 +2.50 +0.45", "Al11 2.388 -1.203 0.467 +2.51 +0.44", "Al12 -2.503 -1.262 0.370 +2.51 +0.41", "Al13 2.389 1.650 -0.104 +2.51 +0.49", "Al14 -2.490 1.634 -0.167 +2.51 +0.52", "O15 1.593 -2.422 -0.898 -1.67 +0.47", "Al16 -0.097 3.044 0.296 +2.51 +0.55", "O17 -1.601 0.232 -3.194 -1.67 +0.77", "O18 0.644 1.612 -3.206 -1.67 +0.72", "O19 -0.787 1.462 3.391 -1.67 +0.65"]}, "references": {"Ir_Al(0)": "One Ir lies on a 6-fold site of Al, with 6 O at 2.04 Å and 1 Al at 2.63 Å."}, "primitive_cell_Å": ["-4.7596 0.0000 0.0000", "2.3798 -4.1219 0.0000", "-2.3798 1.3740 4.3321"], "supercell_matrix": [[-2, -3, -1], [0, 2, -1], [3, 0, -1]], "nearest_image_Å": 12.7}, "run_times": ["r²SCAN relaxation in VASP, with core levels and a triplet's single point, 2 runs (190 to 191 atoms): 862 to 1,089 s each on 16 vCPUs (AMD EPYC).", "r²SCAN relaxation of the perfect cell in VASP, with core levels and Bader charges (190 atoms): 284 s on 16 vCPUs (AMD EPYC).", "r²SCAN single point in VASP, and its Bader charges in critic2, 3 runs (190 to 191 atoms): 199 to 253 s each on 16 vCPUs (AMD EPYC, Intel Xeon).", "r²SCAN single points without a core hole and with each, in VASP, from a semilocal warm-up, 4 runs (190 to 191 atoms): 305 to 535 s each on 16 vCPUs (AMD EPYC).", "HSE06 single point without a core hole, in VASP, from a semilocal warm-up, 3 runs (190 to 191 atoms): 979 to 1,307 s each on 16 vCPUs (AMD EPYC).", "HSE06 single point with a core hole, in VASP, from a semilocal warm-up, 6 runs (190 to 191 atoms): 853 to 1,215 s each on 16 vCPUs (AMD EPYC, Intel Xeon).", "PBEsol single points without a core hole and with each, in VASP, from a semilocal warm-up, 4 runs (190 to 191 atoms): 177 to 502 s each on 16 vCPUs (AMD EPYC).", "PBEsol single point without a core hole, in VASP, from a semilocal warm-up (190 atoms): 63 s on 16 vCPUs (Intel Xeon).", "r²SCAN relaxation in VASP, with core levels and a triplet's single point, 2 runs (380 to 381 atoms): 2,614 to 3,601 s each on 32 vCPUs (AMD EPYC).", "r²SCAN relaxation of the perfect cell in VASP, with core levels (380 atoms): 366 s on 32 vCPUs (Intel Xeon).", "r²SCAN single points without a core hole and with each, in VASP, from a semilocal warm-up, 4 runs (380 to 381 atoms): 511 to 2,194 s each on 32 vCPUs (AMD EPYC, Intel Xeon)."]}